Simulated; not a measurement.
{"formula": "TiMo7", "space_group": "P4/mmm", "property": "plasma frequency and Fermi velocity", "method": {"name": "r²SCAN", "program": "The DFT code and BoltzTraP2 26.3.1", "known_error": "In our tests on 28 metals, its plasma frequencies missed the measured ones by 13% in the median and were mostly too high, most of all in the magnets Fe and FeSn, at 1.7 and 2.6 times the measured."}, "notes": ["BoltzTraP2 interpolated the bands from 14364 irreducible k-points. The sums over the Fermi surface are at 300 K, without spin–orbit coupling. The plasma frequency is Drude's, unscreened. All electrons are taken to have one mean free path λ, which isn't calculated. Correlations that make electrons heavier are left out."], "structure": {"cell": {"a": 4.449, "c": 6.305}, "sites": [["Ti", "1a", 0, 0, 0], ["Mo", "1b", 0, 0, 0.5], ["Mo", "1c", 0.5, 0.5, 0], ["Mo", "1d", 0.5, 0.5, 0.5], ["Mo", "4i", 0, 0.5, 0.2515]], "relaxed_in": "r²SCAN", "starting_structure": "a calculated one from the Open Quantum Materials Database"}, "values": {"plasma_frequency_eV": 6.67, "rms_fermi_velocity_1e5_m_per_s": 7.36, "resistivity_times_mean_free_path_1e-16_ohm_m2": 8.82, "lowest_plasma_frequency_eV": 6.64, "highest_plasma_frequency_eV": 6.69, "resistivity_times_mean_free_path_along_best_axis_1e-16_ohm_m2": 8.71, "resistivity_times_mean_free_path_along_worst_axis_1e-16_ohm_m2": 9.03}, "ground_state": {"method": "r²SCAN", "program": "dft", "energy_above_hull_meV_per_atom": 5, "magnetic_order": "none"}, "notes_on_the_results": {"notes": ["The plasma frequency is 6.69 eV in the ab plane and 6.64 along c, with a root mean square of 6.67.", "The resistivity times λ is 8.71 × 10⁻¹⁶ Ω m² in the ab plane and 9.03 along c, with a harmonic mean of 8.82."]}, "run_times": {"this_property": ["r²SCAN single point with band energies, 2 runs (8 atoms, 392 k-points): 12 s (bands at 72 k-points) and 17 s (bands at 168 k-points) on 4 vCPUs (AMD EPYC).", "r²SCAN single point with band energies, 25 runs (8 atoms, 392 k-points): from 6 s (bands at 320 k-points) to 23 s (bands at 1,386 k-points) on 16 vCPUs (AMD EPYC), summing to 6.7 min.", "BoltzTraP2, band interpolation and Boltzmann transport, 5 runs (8 atoms): from 9 s (9 bands, 72 irreducible k-points) to 59 s (10 bands, 2,520 irreducible k-points) on 4 vCPUs (AMD EPYC), summing to 1.9 min.", "BoltzTraP2, band interpolation and Boltzmann transport, 2 runs (8 atoms, 10 bands): 5.3 min (6,930 irreducible k-points) and 20 min (14,364 irreducible k-points) on 32 vCPUs (Intel Xeon).", "Together these used 15 vCPU-hours."]}}